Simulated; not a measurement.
{"formula": "C2H4N4", "space_group": "Cc", "property": "refractive index and optical absorption", "method": {"name": "r²SCAN+rVV10 by independent particles, moved to HSE06's gap, without excitons, local fields, phonons or spin–orbit coupling", "program": "dft", "known_error": "In our tests on three crystals of molecules or rare-gas atoms the refractive index was 6 to 9% too high, partly because their relaxed cells are denser than the measured ones."}, "notes": ["Local fields, which are strong in a molecule or a molecular ion, would lower the index most along its bonds, and can halve the birefringence.", "The onsets rest on HSE06's gap, which is too narrow in such crystals, and leave out excitons, which lower a real edge and so take back much of that error, or reverse it. In our two tests, that gap lay 0.3 and 0.4 eV above the measured edge of absorption.", "Coordinates of k are in the reciprocal axes of the conventional cell.", "The remaining notes are on the crystal's structure and ground state.", "In a crystal of molecules, the gap in r²SCAN+rVV10 was typically 35 to 45% narrower than by G₀W₀ in our tests."], "caution": "The crystal's structure or ground state is in some doubt; see the notes after the results.", "structure": {"cell": {"a": 4.513, "b": 12.582, "c": 7.067, "beta": 111.67}, "sites": [["C", "4a", 0, 0.0823, 0], ["C", "4a", 0.0581, 0.1956, 0.9722], ["H", "4a", 0.2052, 0.0347, 1.0062], ["H", "4a", -0.0489, 0.0709, 0.1384], ["H", "4a", 0.2941, 0.4459, 0.3712], ["H", "4a", 0.3551, 0.2206, 0.6647], ["N", "4a", 0.0538, 0.3689, -0.0047], ["N", "4a", 0.194, 0.3431, 0.8728], ["N", "4a", 0.201, 0.2362, 0.8548], ["N", "4a", 0.4669, 0.2222, 0.5583]], "relaxed_in": "r²SCAN+rVV10", "starting_structure": "a measured one from the Crystallography Open Database"}, "values": {"refractive_index_at_long_wavelengths": 1.65, "electronic_permittivity": 2.72, "refractive_index_at_589_nm": 1.67, "refractive_index_at_589_nm_by_polarisation": {"at 49° from a": 1.46, "along b": 1.75, "at 28° from c": 1.77}, "birefringence_at_long_wavelengths": 0.29, "birefringence_at_589_nm": 0.305, "abbe_number": 47, "onset_of_direct_absorption_at_1_per_μm_eV": 6.77, "onset_above_band_gap_eV": 0.0, "onset_of_direct_absorption_at_10_per_μm_eV": 6.81, "direct_absorption_at_589_nm_per_μm": 0, "efficiency_of_an_ideal_solar_cell_0.5_μm_thick_by_direct_absorption_percent": 0.0}, "ground_state": {"method": "r²SCAN+rVV10", "program": "dft", "energy_above_hull_meV_per_atom": 259, "magnetic_order": "none"}, "notes_on_the_results": {"notes": ["Every transition is moved up by 1.12 eV, which makes the least direct gap 6.77 eV, as in HSE06. That is also its band gap.", "The transition across r²SCAN+rVV10's least direct gap, at a point near k = (0, 0.33, 0), is weak: its Kane energy 2|p|²/m is 0.39 eV, as a mean over polarisations. The first transition at that point whose mean Kane energy is 1 eV or more lies 0.38 eV higher. But absorption is strong just above that gap, so the transition across the least direct gap doesn't describe the edge.", "The polarisations' onsets lie close together: their spread, from where one reaches 1 per μm to where all do, is 0.07 eV.", "Up to 14 eV, the mean ε₂, smoothed by 0.1 eV, has peaks of 4.1 at 7.2 eV, 5.8 at 8.1 eV, 2.3 at 8.9 eV and 1.1 at 10.4 eV.", "The remaining notes are on the crystal's structure and ground state.", "Its volume ends 10% smaller than in the measured structure from which it began. The calculation leaves out thermal and zero-point expansion.", "The crystal lies 259 meV per atom above another structure of this formula, a measured one (COD 4516261) in space group P2_1/c, made of separate C₃H₆N₆ molecules."]}, "run_times": {"this_property": ["HSE06 single point with band energies (20 atoms, 24 k-points, bands at 2 k-points): 12 s on 16 vCPUs (AMD EPYC).", "r²SCAN+rVV10 single point with independent-particle optics (20 atoms, 81 k-points, 82 bands, k·p interpolation between the k-points): 36 s on 4 vCPUs (AMD EPYC).", "r²SCAN+rVV10 single point with independent-particle optics (20 atoms, 81 k-points, 1 k-point for the optics, 35 empty bands): 37 s on 4 vCPUs (AMD EPYC).", "Together these used 8.1 vCPU-minutes."]}}